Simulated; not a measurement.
{"formula": "Ba3SrRhO6", "space_group": "R-3c", "property": "electric field gradients and quadrupole couplings", "method": {"name": "r²SCAN", "program": "dft", "known_error": "In our tests on 74 crystals, none a known magnet or with a U, 83 quadrupole couplings lay typically 10% from the measured ones, but small ones can be far off, and in four salts with nearly degenerate d orbitals Fe's Mössbauer splittings were mostly 1.6 to 3 times too large."}, "notes": ["The gradients are for atoms at rest. Vzz is the tensor's principal value of largest size. A coupling is the size of eQVzz/h, for the isotope's tabulated quadrupole moment Q (Stone, IAEA, INDC(NDS)-0833, 2021).", "The remaining notes are on the crystal's structure and ground state.", "r²SCAN can choose the wrong magnetic order, or give one to a crystal that really has none."], "caution": "The crystal's structure or ground state is in some doubt; see the notes after the results.", "values": {"sites": {"Ba": {"Vzz_1e21_V_per_m2": -16.3, "asymmetry": 0.5, "isotope": "137Ba", "quadrupole_coupling_size_MHz": 93.0, "highest_NQR_line_MHz": 48.5}, "Sr": {"Vzz_1e21_V_per_m2": -18.3, "asymmetry": 0.03, "isotope": "87Sr", "quadrupole_coupling_size_MHz": 135, "highest_NQR_line_MHz": 22.4}, "Rh": {"Vzz_1e21_V_per_m2": -17.1, "asymmetry": 0.23}, "O": {"Vzz_1e21_V_per_m2": 10.0, "asymmetry": 0.12, "Vzz_axis": "towards a neighbouring Rh", "isotope": "17O", "quadrupole_coupling_size_MHz": 6.2, "highest_NQR_line_MHz": 1.86}}}, "structure": {"cell": {"a": 10.25, "c": 12.113}, "sites": [["Ba", "18e", 0.3651, 0, 0.25], ["Sr", "6a", 0, 0, 0.25], ["Rh", "6b", 0, 0, 0], ["O", "36f", 0.02, 0.172, 0.4002]], "relaxed_in": "r²SCAN", "starting_structure": "a guess, made by putting other elements into another crystal's structure, and relaxing or resizing it with learned potentials"}, "ground_state": {"method": "r²SCAN", "program": "dft", "energy_above_hull_meV_per_atom": 0, "magnetic_order": "ferromagnetic", "kind_of_order_is_decided_in_this_method": false}, "notes_on_the_results": {"notes": ["Among the atoms of O, Vzz lies along 6 different directions.", "By Löwdin's projections, O's p orbital along the axis of Vzz holds 1.49 electrons, and the two across it 1.73 each on average. These counts move charge from anions to cations, so they compare only between sites with like neighbours, and to about 0.03 electron. In our tests such counts followed large changes of a gradient, but not always those of about 10%.", "The gradients are those of the magnetic state, whose order, uneven filling of the orbitals or slight distortion can give a site a gradient or an asymmetry that the structure's symmetry forbids. Where it makes a site's atoms differ, the largest is given. Vzz runs from +8.6 to +10.0 at O and from −16.3 to −14.7 at Ba. An NQR line leaves out the hyperfine field of that order, which would split it.", "The remaining notes are on the crystal's structure and ground state.", "The magnetic order is undecided, since the lowest states are too close to rank with confidence.", "A distortion to a lower symmetry strains the crystal by up to 0.6% and shifts atoms by up to 0.04 Å, which is averaged out in the structure that is given.", "Without a U, the gap in r²SCAN of a compound with moments on an open d shell can be several times too narrow.", "The ground state leaves out spin–orbit coupling, which is strong on Rh, and can change or remove the moments, and with them the order and any gap."]}, "run_times": {"this_property": ["r²SCAN single point with electric field gradients, 2 runs (22 atoms, spin-polarised): 79 s (250 k-points) and 2.2 min (540 k-points) on 16 vCPUs (AMD EPYC).", "r²SCAN single point (22 atoms, 250 k-points, spin-polarised): 94 s on 16 vCPUs (AMD EPYC).", "Together these used 81 vCPU-minutes."]}}